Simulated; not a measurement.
{"formula": "Fe14CoGa", "space_group": "Cmmm", "property": "magnetic ground state among collinear orders", "method": {"name": "r²SCAN", "program": "dft", "known_error": "On metals of V to Ni other than oxides and halides in our tests, it told rightly whether a magnet has a net moment or is an antiferromagnet in 82 of 96, made strong magnets' net moments 14% too large on average, and gave moments to 13 of 22 that have no magnetic order. Its competing phases and elements may have used one too. Put on one zero, their energies agreed within 0.13 meV per atom in nine of ten, but about one magnetic run in fifty ended in another state."}, "notes": ["The moments are spins alone, and a site's is that within a sphere whose radius is about 0.4 of its atom's shortest bond.", "A label such as Fe1 counts that element's sites, in the structure's order.", "Moments that are too large can reverse the polarisation's sign, as they do in iron.", "r²SCAN puts the magnetic metals Cr, Fe and Co too low in energy beside many of their compounds, so one that has been made can seem unstable, most of all where that element is among its competing phases.", "In our tests r²SCAN made most magnetic metals' net moments too large, a few by over half. A weak moment can be several times too large, and even a large one may not be real."], "caution": "Some of these results are doubtful; see the notes after them.", "structure": {"cell": {"a": 5.782, "b": 8.077, "c": 8.07}, "sites": [["Fe", "2a", 0, 0, 0], ["Fe", "2b", 0.5, 0, 0], ["Fe", "4e", 0.25, 0.25, 0], ["Fe", "4f", 0.25, 0.25, 0.5], ["Fe", "8n", 0, 0.2467, 0.2503], ["Fe", "8o", 0.2573, 0, 0.2487], ["Co", "2c", 0.5, 0, 0.5], ["Ga", "2d", 0, 0, 0.5]], "relaxed_in": "r²SCAN", "starting_structure": "a calculated one from the Alexandria database"}, "values": {"magnetic_order": "ferromagnetic", "kind_of_order_is_decided_in_this_method": true, "net_moment_μB_per_formula_unit": 38.48, "magnetisation_T": 2.38, "site_moments_μB": {"Fe1": 2.83, "Fe2": 2.72, "Fe3": 2.79, "Fe4": 2.75, "Fe5": 2.74, "Fe6": 2.78, "Co": 1.96, "Ga": -0.12}, "spin_polarisation_at_fermi_level_percent": -35, "list_of_orders": [{"order": "parallel spins", "energy_meV_per_magnetic_atom": 0}, {"order": "spins opposed in none of the Fe2–Fe6 pairs at 2.45 Å, none of the Co–Fe6 pairs at 2.47 Å, none of the Fe4–Fe5 pairs at 2.48 Å and all of the Fe1–Fe3 pairs at 2.48 Å", "energy_meV_per_magnetic_atom": 99}, {"order": "spins opposed in all of the Fe2–Fe6 pairs at 2.45 Å, none of the Co–Fe6 pairs at 2.47 Å, none of the Fe4–Fe5 pairs at 2.48 Å and none of the Fe1–Fe3 pairs at 2.48 Å", "energy_meV_per_magnetic_atom": 101}, {"order": "Co opposed to Fe (spins opposed in none of the Fe2–Fe6 pairs at 2.45 Å, all of the Co–Fe6 pairs at 2.47 Å, none of the Fe4–Fe5 pairs at 2.48 Å and none of the Fe1–Fe3 pairs at 2.48 Å)", "energy_meV_per_magnetic_atom": 103}]}, "ground_state": {"method": "r²SCAN", "program": "dft", "energy_above_hull_meV_per_atom": 6}, "notes_on_the_results": {"notes": ["By their coarse meshes of k-points, the list's energies can be several meV off.", "The polarisation is averaged over about 0.1 eV, and is negative since it favours the minority spin.", "This is the lowest state found from 40 collinear starts. The list's distances and energies, per Fe or Co atom, are from rougher runs with fewer k-points, on the structure relaxed from parallel spins. With the two compared states relaxed and with the full k-points, the best other state lies 99 meV per Fe or Co atom higher. The list leaves out further states, from +117 up."]}}